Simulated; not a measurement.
{"formula": "Ce5V2O12", "space_group": "P1", "property": "electric field gradients and quadrupole couplings", "method": {"name": "r²SCAN+U (U = 1 eV on Ce and 1 eV on V)", "program": "dft", "known_error": "In our tests on 74 crystals, none a known magnet or with a U, 83 quadrupole couplings lay typically 10% from the measured ones, but small ones can be far off, and in four salts with nearly degenerate d orbitals Fe's Mössbauer splittings were mostly 1.6 to 3 times too large."}, "notes": ["The gradients are for atoms at rest. Vzz is the tensor's principal value of largest size. A coupling is the size of eQVzz/h, for the isotope's tabulated quadrupole moment Q (Stone, IAEA, INDC(NDS)-0833, 2021). A site's number counts its element's sites in the structure's order.", "Spin–orbit coupling is left out, which can move the gradients at and beside Ce. In our tests it moved some heavy elements' by next to nothing, and Bi's in Bi₂Se₃ by over half.", "The gradients are those of the magnetic state, whose order, uneven filling of the orbitals or slight distortion can give a site a gradient or an asymmetry that the structure's symmetry forbids. Where it makes a site's atoms differ, the largest is given. An NQR line leaves out the hyperfine field of that order, which would split it.", "The remaining notes are on the crystal's structure and ground state.", "r²SCAN+U can choose the wrong magnetic order, or give one to a crystal that really has none.", "With a U, an order of the d orbitals can distort a crystal far more than it really does."], "caution": "Some of these results are doubtful; see the notes after them.", "structure": {"cell": {"a": 5.883, "b": 6.952, "c": 7.516, "alpha": 105.51, "beta": 90.15, "gamma": 114.94}, "sites": [["Ce", "1a", 0, 0, 0], ["Ce", "1a", 0.0051, 0.0054, 0.4926], ["Ce", "1a", 0.3119, 0.6243, 0.1555], ["Ce", "1a", 0.6215, 0.2427, 0.8095], ["Ce", "1a", 0.6264, 0.2487, 0.3023], ["V", "1a", 0.0841, 0.6241, 0.6587], ["V", "1a", 0.5461, 0.6242, 0.6435], ["O", "1a", 0.2151, 0.9511, 0.7321], ["O", "1a", 0.219, 0.9389, 0.2291], ["O", "1a", 0.2916, 0.6225, 0.8327], ["O", "1a", 0.3144, 0.626, 0.469], ["O", "1a", 0.407, 0.3108, 0.0731], ["O", "1a", 0.4098, 0.2971, 0.5695], ["O", "1a", 0.7175, 0.9345, 0.2262], ["O", "1a", 0.7349, 0.9515, 0.7367], ["O", "1a", 0.8063, 0.6223, 0.8249], ["O", "1a", 0.8235, 0.6261, 0.4748], ["O", "1a", 0.8905, 0.2972, 0.5648], ["O", "1a", 0.9071, 0.3127, 0.0759]], "relaxed_in": "r²SCAN+U (U = 1 eV on Ce and 1 eV on V)", "starting_structure": "a calculated one from the Alexandria database"}, "values": {"sites": {"Ce1": {"Vzz_1e21_V_per_m2": null}, "Ce2": {"Vzz_1e21_V_per_m2": null}, "Ce3": {"Vzz_1e21_V_per_m2": null}, "Ce4": {"Vzz_1e21_V_per_m2": null}, "Ce5": {"Vzz_1e21_V_per_m2": null}, "V1": {"Vzz_1e21_V_per_m2": 5.55, "asymmetry": 0.02, "Vzz_axis": "towards a neighbouring O", "isotope": "51V", "quadrupole_coupling_size_MHz": 6.98, "highest_NQR_line_MHz": 1.5}, "V2": {"Vzz_1e21_V_per_m2": -4.5, "asymmetry": 0.83, "Vzz_axis": "towards a neighbouring O", "isotope": "51V", "quadrupole_coupling_size_MHz": 5.66, "highest_NQR_line_MHz": 1.12}, "O1": {"Vzz_1e21_V_per_m2": 2.52, "asymmetry": 0.55, "isotope": "17O", "quadrupole_coupling_size_MHz": 1.56, "highest_NQR_line_MHz": 0.444}, "O2": {"Vzz_1e21_V_per_m2": 0.32, "asymmetry": 0.87, "isotope": "17O", "quadrupole_coupling_size_MHz": 0.196, "highest_NQR_line_MHz": 0.053}, "O3": {"Vzz_1e21_V_per_m2": 2.86, "asymmetry": 0.61, "isotope": "17O", "quadrupole_coupling_size_MHz": 1.77, "highest_NQR_line_MHz": 0.5}, "O4": {"Vzz_1e21_V_per_m2": -3.11, "asymmetry": 0.77, "isotope": "17O", "quadrupole_coupling_size_MHz": 1.92, "highest_NQR_line_MHz": 0.528}, "O5": {"Vzz_1e21_V_per_m2": -0.33, "asymmetry": 0.86, "isotope": "17O", "quadrupole_coupling_size_MHz": 0.205, "highest_NQR_line_MHz": 0.055}, "O6": {"Vzz_1e21_V_per_m2": 1.91, "asymmetry": 0.73, "isotope": "17O", "quadrupole_coupling_size_MHz": 1.18, "highest_NQR_line_MHz": 0.327}, "O7": {"Vzz_1e21_V_per_m2": 0.32, "asymmetry": 1.0, "isotope": "17O", "quadrupole_coupling_size_MHz": 0.196, "highest_NQR_line_MHz": 0.052}, "O8": {"Vzz_1e21_V_per_m2": 1.96, "asymmetry": 0.96, "isotope": "17O", "quadrupole_coupling_size_MHz": 1.22, "highest_NQR_line_MHz": 0.323}, "O9": {"Vzz_1e21_V_per_m2": 2.2, "asymmetry": 0.7, "isotope": "17O", "quadrupole_coupling_size_MHz": 1.36, "highest_NQR_line_MHz": 0.379}, "O10": {"Vzz_1e21_V_per_m2": 2.05, "asymmetry": 0.71, "isotope": "17O", "quadrupole_coupling_size_MHz": 1.27, "highest_NQR_line_MHz": 0.352}, "O11": {"Vzz_1e21_V_per_m2": 2.54, "asymmetry": 0.7, "isotope": "17O", "quadrupole_coupling_size_MHz": 1.57, "highest_NQR_line_MHz": 0.437}, "O12": {"Vzz_1e21_V_per_m2": -0.28, "asymmetry": 0.77, "isotope": "17O", "quadrupole_coupling_size_MHz": 0.175, "highest_NQR_line_MHz": 0.048}}}, "ground_state": {"method": "r²SCAN+U", "program": "dft", "energy_above_hull_meV_per_atom": 19, "magnetic_order": "ferromagnetic", "kind_of_order_is_decided_in_this_method": false}, "notes_on_the_results": {"notes": ["In 10²¹ V/m², Vzz comes out as −4.45 (asymmetry 0.30) at Ce1, −4.11 (asymmetry 0.19) at Ce2, −14.1 (asymmetry 0.79) at Ce3, −4.19 (asymmetry 0.22) at Ce4 and −4.32 (asymmetry 0.49) at Ce5. That isn't given as a value, since the f shell may be partly filled, and this calculation can't be relied on for which of its orbitals are filled.", "By Löwdin's projections, V1's d orbitals hold 3.21 electrons, and dxy + dx²−y² − (dxz + dyz)/2 − dz² is +0.50, with z along the axis of Vzz; V2's d orbitals hold 3.27 electrons, and dxy + dx²−y² − (dxz + dyz)/2 − dz² is −0.51, with z along the axis of Vzz. These counts move charge from anions to cations, so they compare only between sites with like neighbours, and to about 0.03 electron. A positive imbalance makes Vzz more positive, but uneven p orbitals, which aren't counted, often outweigh it.", "At O1, O2, O3, O4, O5, O6, O7, O8, O9, O10, O11 and O12, a coarser mesh of k-points may change the gradient by up to a quarter, or by 0.04 × 10²¹ V/m² where it is small.", "Where the asymmetry is near 1, Vzz's sign and axis say little.", "The remaining notes are on the crystal's structure and ground state.", "The crystal's relaxation began in space group C2/m with 19 atoms in the primitive cell, and didn't keep that symmetry.", "One structure of this formula that might lie lower, Ce₅V₂O₁₂ (from Alexandria, space group C2/m, with 19 atoms in its primitive cell), went uncalculated, so the energy above the hull may be too low.", "The magnetic order is undecided, since the lowest states are too close to rank with confidence.", "The electrons with a U may settle in several states, and this is the lowest that a search found in this cell.", "The crystal comes out as a metal with its U, which suits insulators: a U favours moments, and an order of charges or orbitals that would open a gap can be missed."]}, "run_times": {"this_property": ["r²SCAN+U single point with electric field gradients, 2 runs (19 atoms, spin-polarised): 21 min (378 k-points) and 38 min (756 k-points) on 16 vCPUs (Intel Xeon).", "r²SCAN+U single point (19 atoms, 420 k-points, spin-polarised): 27 min on 16 vCPUs (Intel Xeon).", "Together these used 23 vCPU-hours."]}}